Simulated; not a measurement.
{"material": "amorphous SiO₂/largely crystalline HfO₂ with an oxide layer of 75% La and 25% B", "family": "dipole layers between amorphous silica and largely crystalline hafnia", "design": {"dopant": "B", "codopant": "La", "share": 75}, "added_cations_1e14_per_cm2": {"B": 1.81, "La": 5.44}, "method": "Learned potentials made this structure. NEP89 quenched the two films, and PET-MAD relaxed them, and then, with every mass set to 25 u, melted the middle of the stack at 5000 K, held it at 3200 K for 4.5 ps, cooled it to 1400 K in 9 ps and then to 100 K, and relaxed it. r²SCAN at 500 eV (PAW, Γ point, dipole correction) then relaxed it for up to 12 steps, towards 0.12 eV/Å. Atoms tagged 0 stayed where the potentials put them, and those tagged 2 moved as one body. The undoped stacks' and crystalline oxides' values were calculated beforehand in the DFT code, with the same PAW files. A threshold shift is the vacuum step of a blank, which is the same stack with a layer of HfO₂, less this stack's.", "check_against_measurements": "This method missed its check: for six elements, differences between mean shifts were 0.32 V off, where 0.25 was allowed and predicting no change gives 0.44. That supports a large change's direction, and not its size. The other quantities are unchecked.", "limits": "There is no silicon channel, gate metal or fixed charge, and the layer was put at the interface by hand. The potentials have no explicit long-range electrostatics. PET-MAD's energies favour large dipoles more than r²SCAN's do, so it probably exaggerates differences between layers. The slab's free faces can set its gap. The melt's height is fixed by an assumed volume for each oxide, which the added thickness mostly repeats.", "note": "This is one small glass. Its step scatters from glass to glass by 0.6 to 1.2 V, depending on the layer, so only the mean of many is a prediction. A state's shares are as the DFT code divides it among the atoms, and another division would give other shares.", "zero_of_the_shifts": "The blank only adds HfO₂ to HfO₂, which should shift nothing, yet its vacuum step lies 0.26 ± 0.05 V from that of the stack with no layer, for an unknown cause. So the zero of these shifts is unsure by about that much, and those from the blank were mostly more negative than the measured ones.", "threshold_shift_of_all_cells_V": {"mean": -0.609, "standard_error": 0.068, "cells": 127, "mean_from_the_stack_with_no_layer": -0.345}, "r2SCAN": {"vacuum_step_hafnia_less_silica_eV": -1.172, "slab_gap_eV": 4.072, "highest_filled_state_shares": {"O": 0.9, "Si": 0.0, "Hf": 0.02, "La": 0.06, "B": 0.02}, "lowest_empty_state_shares": {"O": 0.4, "Si": 0.0, "Hf": 0.6, "La": 0.0, "B": 0.0}, "threshold_shift_V": -0.65, "largest_force_left_eV_per_angstrom": 0.053, "dopants": {"B": {"effective_coordination_number": 2.94, "oxygen_bond_angstrom": 1.39, "share_of_its_oxygens_on_Si": 0.0, "share_of_its_oxygens_on_Hf": 0.5}, "La": {"effective_coordination_number": 5.35, "oxygen_bond_angstrom": 2.419, "share_of_its_oxygens_on_Si": 0.43, "share_of_its_oxygens_on_Hf": 0.61}}, "Si_O_Si_bridges": 42, "oxygens_on_one_Si": 12, "O_O_bonds": 0}, "structure_from_the_learned_potentials": {"cell_angstrom": [10.5, 10.5, 29.0], "elements": "O O Si O O O O O O Si Si Si Si O O Si O Si O O O Si Si O O Si O O Si O O O O Si O Si Si O O Si O O O O O O O O Si O O O Si O O O O Si Si Si Si O Si Si O O O O O Si O O Hf O O Hf O Hf Hf O O O Hf Hf O O Hf O Hf O Hf O O O Hf O Hf O O O O O Hf O O O O O O O O O O O O O O O O Hf O O Hf Hf O O O Hf O O Hf Hf O O O Hf O O Hf Hf O Hf Hf Hf O La O O O O O O La O O O La La O O B La La B", "tags": "11001001010010001110111011101010100111100110100101100101011000010011101021212121212121112222221211111221222211121111211111121122221122221221212211111111111111111111", "positions_angstrom": [[1.501, 10.014, 14.087], [4.482, 2.947, 13.22], [0.344, 5.976, 6.045], [9.718, 9.804, 5.233], [5.111, 1.73, 9.975], [4.152, 6.838, 7.732], [7.251, 0.693, 5.118], [8.387, 4.486, 11.165], [0.529, 8.757, 7.352], [6.297, 0.875, 10.695], [0.458, 9.596, 8.724], [3.5, 6.407, 6.305], [4.151, 4.097, 12.16], [6.832, 5.11, 6.595], [0.654, 3.058, 7.776], [5.507, 4.121, 6.463], [6.955, 10.423, 9.575], [9.313, 8.63, 11.112], [7.908, 5.803, 8.929], [6.113, 8.684, 7.737], [2.658, 9.198, 11.994], [5.473, 3.233, 9.483], [7.932, 5.947, 10.546], [4.323, 5.068, 5.848], [10.494, 9.145, 12.122], [3.038, 8.467, 10.576], [4.725, 5.447, 12.91], [5.189, 3.599, 7.971], [0.418, 2.139, 9.074], [5.562, 2.706, 5.591], [6.455, 6.429, 11.059], [8.28, 10.356, 7.321], [5.556, 0.108, 11.893], [6.818, 10.139, 8.004], [4.544, 0.043, 5.201], [1.345, 8.821, 13.017], [7.866, 0.239, 15.442], [5.603, 7.84, 13.115], [9.665, 9.262, 9.647], [5.759, 1.071, 5.755], [3.595, 9.379, 7.352], [7.849, 0.72, 13.862], [7.081, 3.308, 9.371], [9.48, 6.137, 6.974], [9.417, 0.436, 15.826], [8.721, 3.647, 7.325], [3.735, 7.748, 5.343], [1.731, 8.849, 9.631], [0.486, 8.895, 5.718], [1.439, 2.661, 10.195], [9.102, 7.004, 10.994], [1.92, 6.02, 6.522], [4.563, 8.34, 8.156], [9.479, 2.316, 9.803], [1.916, 9.595, 5.273], [4.823, 4.136, 10.659], [0.292, 7.362, 5.148], [5.148, 6.762, 12.009], [8.195, 3.013, 10.487], [8.717, 0.44, 5.85], [3.476, 9.358, 5.723], [0.119, 4.393, 5.566], [10.071, 3.192, 6.56], [1.395, 3.097, 11.787], [9.642, 1.796, 5.848], [0.574, 0.648, 8.348], [4.34, 8.861, 9.675], [3.741, 7.072, 11.177], [7.464, 1.844, 11.361], [8.234, 5.179, 7.462], [7.976, 9.185, 11.774], [5.866, 0.78, 7.351], [6.686, 5.786, 22.356], [10.231, 5.576, 20.227], [4.937, 6.9, 22.065], [6.833, 6.606, 18.526], [6.684, 4.414, 23.828], [4.76, 4.167, 19.722], [1.438, 3.123, 23.456], [3.22, 5.561, 20.151], [3.187, 4.414, 23.826], [6.595, 0.213, 20.206], [8.437, 8.373, 23.452], [6.672, 1.141, 18.326], [1.439, 9.628, 21.869], [5.057, 10.068, 14.495], [8.651, 4.101, 19.788], [2.927, 3.015, 19.603], [3.185, 5.786, 22.353], [3.186, 9.664, 23.828], [10.187, 0.54, 22.352], [10.186, 4.416, 23.828], [3.187, 1.973, 23.882], [6.687, 7.223, 23.881], [1.429, 9.417, 19.682], [1.438, 4.378, 21.872], [10.19, 6.808, 18.296], [4.83, 5.2, 18.045], [1.43, 7.995, 18.021], [8.537, 5.339, 18.318], [3.28, 0.29, 20.224], [8.435, 4.378, 21.873], [8.437, 3.122, 23.455], [1.669, 0.318, 18.184], [10.187, 1.975, 23.88], [3.186, 7.222, 23.878], [4.937, 1.651, 22.065], [10.187, 7.226, 23.88], [9.585, 6.601, 16.307], [1.257, 7.303, 13.471], [0.714, 2.47, 15.79], [8.435, 9.628, 21.868], [2.181, 4.249, 15.203], [3.611, 6.684, 16.236], [7.424, 9.168, 15.199], [10.201, 0.203, 20.188], [8.436, 6.902, 22.064], [5.07, 7.775, 18.213], [6.635, 5.169, 20.114], [6.702, 9.576, 13.227], [2.994, 2.568, 16.67], [10.425, 3.105, 19.461], [3.37, 1.379, 18.451], [6.686, 0.537, 22.355], [2.544, 4.236, 11.948], [5.189, 2.504, 18.693], [10.186, 9.666, 23.821], [1.438, 8.373, 23.452], [4.936, 9.624, 21.871], [1.438, 1.654, 22.065], [8.493, 9.256, 19.803], [1.419, 4.346, 19.786], [4.938, 4.376, 21.87], [6.687, 1.973, 23.881], [6.687, 9.664, 23.827], [4.937, 8.37, 23.454], [8.401, 7.834, 18.313], [8.436, 1.654, 22.064], [3.186, 0.537, 22.356], [3.099, 6.807, 18.257], [1.436, 6.903, 22.063], [4.972, 9.221, 19.793], [10.186, 5.788, 22.356], [4.938, 3.122, 23.454], [4.853, 10.441, 18.084], [4.389, 4.643, 15.668], [0.079, 3.578, 12.594], [6.844, 1.119, 16.325], [6.692, 8.087, 20.081], [7.946, 2.593, 18.762], [7.037, 6.499, 16.398], [10.271, 8.206, 19.878], [10.104, 1.386, 17.864], [1.448, 5.448, 18.123], [8.302, 10.427, 18.227], [3.171, 8.242, 19.828], [0.172, 5.456, 14.219], [3.639, 0.739, 13.298], [8.385, 5.532, 14.624], [1.728, 1.696, 12.506], [1.928, 3.076, 15.897], [5.268, 8.392, 15.938], [10.31, 1.225, 13.82], [8.314, 6.224, 15.78]]}, "structure_after_r2SCAN": {"cell_angstrom": [10.5, 10.5, 29.0], "elements": "O O Si O O O O O O Si Si Si Si O O Si O Si O O O Si Si O O Si O O Si O O O O Si O Si Si O O Si O O O O O O O O Si O O O Si O O O O Si Si Si Si O Si Si O O O O O Si O O Hf O O Hf O Hf Hf O O O Hf Hf O O Hf O Hf O Hf O O O Hf O Hf O O O O O Hf O O O O O O O O O O O O O O O O Hf O O Hf Hf O O O Hf O O Hf Hf O O O Hf O O Hf Hf O Hf Hf Hf O La O O O O O O La O O O La La O O B La La B", "tags": "11001001010010001110111011101010100111100110100101100101011000010011101021212121212121112222221211111221222211121111211111121122221122221221212211111111111111111111", "positions_angstrom": [[1.552, 9.747, 14.105], [4.585, 2.749, 13.205], [0.344, 5.976, 6.045], [9.718, 9.804, 5.233], [5.107, 1.632, 9.945], [4.152, 6.838, 7.732], [7.251, 0.693, 5.118], [8.414, 4.394, 11.152], [0.529, 8.757, 7.352], [6.276, 0.801, 10.718], [0.458, 9.596, 8.724], [3.5, 6.407, 6.305], [4.176, 3.892, 12.152], [6.832, 5.11, 6.595], [0.654, 3.058, 7.776], [5.507, 4.121, 6.463], [6.96, 10.382, 9.581], [9.337, 8.512, 11.088], [7.909, 5.751, 8.927], [6.113, 8.684, 7.737], [2.7, 9.031, 11.995], [5.472, 3.134, 9.456], [7.952, 5.848, 10.541], [4.323, 5.068, 5.848], [10.512, 8.977, 12.142], [3.043, 8.371, 10.542], [4.722, 5.268, 12.847], [5.189, 3.599, 7.971], [0.421, 2.122, 9.062], [5.562, 2.706, 5.591], [6.451, 6.276, 11.005], [8.28, 10.356, 7.321], [5.546, 0.025, 11.926], [6.818, 10.139, 8.004], [4.544, 0.043, 5.201], [1.397, 8.602, 12.986], [8.024, -0.273, 15.336], [5.563, 7.632, 13.027], [9.691, 9.228, 9.662], [5.759, 1.071, 5.755], [3.595, 9.379, 7.352], [7.919, 0.374, 13.823], [7.08, 3.216, 9.371], [9.48, 6.137, 6.974], [9.583, -0.143, 15.666], [8.721, 3.647, 7.325], [3.735, 7.748, 5.343], [1.742, 8.816, 9.614], [0.486, 8.895, 5.718], [1.486, 2.577, 10.161], [9.144, 6.894, 10.942], [1.92, 6.02, 6.522], [4.563, 8.34, 8.156], [9.486, 2.258, 9.798], [1.916, 9.595, 5.273], [4.774, 4.0, 10.636], [0.292, 7.362, 5.148], [5.111, 6.57, 11.91], [8.19, 2.924, 10.493], [8.717, 0.44, 5.85], [3.476, 9.358, 5.723], [0.119, 4.393, 5.566], [10.071, 3.192, 6.56], [1.464, 2.811, 11.778], [9.642, 1.796, 5.848], [0.574, 0.648, 8.348], [4.35, 8.83, 9.683], [3.733, 6.922, 11.054], [7.449, 1.77, 11.379], [8.234, 5.179, 7.462], [7.961, 9.029, 11.686], [5.866, 0.78, 7.351], [6.974, 4.944, 22.232], [10.509, 4.792, 20.102], [5.226, 6.058, 21.941], [7.098, 5.846, 18.376], [6.973, 3.571, 23.704], [5.038, 3.4, 19.592], [1.727, 2.28, 23.332], [3.502, 4.767, 20.041], [3.476, 3.572, 23.703], [6.883, -0.618, 20.102], [8.726, 7.531, 23.328], [6.95, 0.378, 18.268], [1.728, 8.786, 21.746], [5.104, 9.705, 14.546], [8.929, 3.343, 19.648], [3.185, 2.243, 19.404], [3.474, 4.944, 22.23], [3.475, 8.821, 23.704], [10.476, -0.302, 22.228], [10.475, 3.574, 23.705], [3.476, 1.13, 23.759], [6.976, 6.38, 23.757], [1.711, 8.632, 19.551], [1.727, 3.535, 21.748], [10.471, 6.032, 18.2], [5.107, 4.442, 17.914], [1.702, 7.231, 17.901], [8.8, 4.555, 18.155], [3.577, -0.497, 20.081], [8.724, 3.536, 21.749], [8.726, 2.28, 23.332], [1.962, -0.466, 18.05], [10.476, 1.132, 23.756], [3.475, 6.38, 23.755], [5.226, 0.809, 21.942], [10.476, 6.383, 23.756], [9.852, 5.925, 16.208], [1.373, 7.069, 13.375], [0.921, 1.848, 15.787], [8.724, 8.785, 21.744], [2.388, 3.605, 15.154], [3.844, 6.029, 16.122], [7.522, 8.697, 15.006], [10.485, -0.601, 20.057], [8.725, 6.06, 21.941], [5.344, 7.025, 18.068], [6.915, 4.387, 19.981], [6.67, 9.342, 13.135], [3.271, 1.805, 16.452], [10.706, 2.355, 19.281], [3.652, 0.6, 18.294], [6.975, -0.305, 22.232], [2.553, 3.994, 12.051], [5.462, 1.706, 18.659], [10.475, 8.824, 23.698], [1.727, 7.531, 23.328], [5.225, 8.782, 21.747], [1.727, 0.812, 21.941], [8.766, 8.47, 19.675], [1.701, 3.564, 19.656], [5.226, 3.533, 21.746], [6.976, 1.13, 23.758], [6.976, 8.822, 23.703], [5.226, 7.528, 23.33], [8.69, 7.046, 18.226], [8.725, 0.811, 21.94], [3.475, -0.305, 22.232], [3.376, 6.05, 18.143], [1.725, 6.06, 21.94], [5.25, 8.43, 19.659], [10.475, 4.946, 22.232], [5.226, 2.279, 23.33], [5.141, 9.662, 17.936], [4.638, 4.011, 15.504], [0.12, 3.212, 12.579], [7.061, 0.576, 16.297], [6.958, 7.277, 19.951], [8.234, 1.783, 18.739], [7.307, 5.874, 16.253], [10.559, 7.414, 19.77], [10.379, 0.6, 17.751], [1.742, 4.684, 18.007], [8.549, 9.628, 18.081], [3.45, 7.449, 19.713], [0.471, 5.123, 14.134], [3.647, 0.507, 13.544], [8.667, 5.163, 14.37], [1.843, 1.379, 12.392], [2.149, 2.426, 15.829], [5.441, 7.822, 15.803], [10.35, 0.92, 13.729], [8.569, 5.668, 15.614]]}, "run_times": ["melt and quench of 2 cells with the learned potential PET-MAD, 64 runs (164 atoms): 2,073 to 5,187 s each on 4 vCPUs (AMD EPYC, Intel Xeon).", "r²SCAN relaxation, 127 runs (164 atoms): 141 to 1,256 s each on 16 vCPUs (AMD EPYC, Intel Xeon).", "HSE06 single point, 4 runs (164 atoms): 614 to 1,033 s each on 16 vCPUs (Intel Xeon)."]}